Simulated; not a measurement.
{"formula": "Ca2Pt4GaSn3", "space_group": "P-4m2", "property": "Mössbauer parameters", "of": {"nucleus": "119Sn"}, "method": {"name": "r²SCAN", "program": "dft", "known_error": "In our tests its isomer shifts missed 27 measured ones by 0.12 mm/s on average, and its splittings were typically a quarter off, and too large for tin(II)."}, "notes": ["The parameters are for atoms at rest. Velocities are for the γ ray of 23.87 keV. The splitting has the sign of eQVzz, for the excited level's tabulated quadrupole moment Q of −132 mb (Stone, IAEA, INDC(NDS)-0833, 2021). A site's number counts its element's sites in the structure's order.", "The isomer shift is against CaSnO₃ or SnO₂, from the density at the nucleus by a straight line that is fitted to the measured shifts of 27 sites. How well it ranks similar crystals hasn't been tested.", "Spin–orbit coupling is left out, which can move the gradients at and beside Pt and Sn. In our tests it moved some heavy elements' by next to nothing, and Bi's in Bi₂Se₃ by over half."], "structure": {"cell": {"a": 4.426, "c": 10.936}, "sites": [["Ca", "2g", 0, 0.5, 0.2537], ["Pt", "1a", 0, 0, 0], ["Pt", "1b", 0.5, 0.5, 0], ["Pt", "2g", 0, 0.5, 0.6284], ["Ga", "1c", 0.5, 0.5, 0.5], ["Sn", "1d", 0, 0, 0.5], ["Sn", "2g", 0, 0.5, 0.8665]], "relaxed_in": "r²SCAN", "starting_structure": "a calculated one from the Alexandria database"}, "values": {"sites": {"Sn1": {"isomer_shift_mm_per_s": 1.59, "quadrupole_splitting_mm_per_s": 0.57, "Vzz_1e21_V_per_m2": -6.91, "asymmetry": 0, "Vzz_axis": "along c"}, "Sn2": {"isomer_shift_mm_per_s": 1.61, "quadrupole_splitting_mm_per_s": 0.43, "Vzz_1e21_V_per_m2": -5.14, "asymmetry": 0.08, "Vzz_axis": "along c (towards a neighbouring Pt)"}}, "mean_isomer_shift_mm_per_s": 1.6}, "ground_state": {"method": "r²SCAN", "program": "dft", "energy_above_hull_meV_per_atom": 60, "magnetic_order": "none"}, "notes_on_the_results": {"notes": ["By Löwdin's projections, Sn1's valence shell holds 1.33 s and 2.78 p electrons, of which the p orbital along the axis of Vzz holds 1.04 electrons, and the two across it 0.87 each on average; Sn2's valence shell holds 1.43 s and 2.91 p electrons, of which the p orbital along the axis of Vzz holds 0.96 electrons, and the two across it 0.97 each on average. These counts move charge from anions to cations, so they compare only between sites with like neighbours, and to about 0.03 electron. In our tests an imbalance of under 0.2 electron followed the gradient poorly. In a few test crystals an s electron was worth about +3.6 mm/s of shift, and a p electron −0.4."]}, "run_times": {"this_property": ["r²SCAN single point with electric field gradients (10 atoms, 1,960 k-points): 30 s on 16 vCPUs (AMD EPYC).", "r²SCAN single point with electric field gradients (10 atoms, 800 k-points): 40 s on 4 vCPUs (AMD EPYC).", "r²SCAN single point (10 atoms, 384 k-points): 28 s on 4 vCPUs (AMD EPYC).", "Together these used 13 vCPU-minutes."]}}